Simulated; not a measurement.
{"formula": "Nb2C", "space_group": "Pnma", "property": "orbital make-up of the electronic states", "method": {"name": "r²SCAN, with Löwdin's projections of the states", "program": "our DFT code", "known_error": "In our tests on 61 crystals, our DFT code and VASP agreed within 0.05 eV on a centre and 1 point on a share nine times in ten, but another choice of orbitals often changes a share by 10 to 60% of itself, and typically moves a centre by 0.1 eV, or by 0.3 for an early metal's d and 0.7 for a metal's p."}, "notes": ["Our DFT code projects the states on free atoms' orbitals, made orthogonal by Löwdin's method, and our own script averages over energy, so counts and shares are approximate.", "A shell's centre is the mean energy of the middle 80% of its filled states, over all its element's atoms, and its marks are the means around their 10% and 90% points. Its count includes its share of the bonds, so a formally empty shell has one too.", "Energies are from the Fermi level, and states are counted down to −17 eV. A shell may have gaps between its marks, so its centre is a mean and needn't be a level. Weight in a distant band can pull a mark far out, and the centre too.", "Densities of states are of both spins, and are converged to about 5%, except beside narrow peaks and in dips. Those at the Fermi level are averaged over about 0.1 eV, so beside a steep edge they take in its tail.", "The rest of the states lies in shells that aren't named, such as most elements' outer s, or in no orbital, as between the atoms. Most metals' empty p shells aren't projected on, so their neighbours' counts and shares take in part of that weight."], "values": {"filled_shells": {"Nb 4d": {"electrons_per_atom": 4.0, "centre_eV": -2.55, "lower_mark_eV": -6.8, "upper_mark_eV": -0.5}, "C 2p": {"electrons_per_atom": 3.2, "centre_eV": -4.18, "lower_mark_eV": -5.5, "upper_mark_eV": -2.3}}, "states_at_the_fermi_level_per_eV_per_atom": 0.2, "mean_states_per_eV_per_atom_in_ranges_from_the_fermi_level": {"−1.5 to 0 eV": 0.72, "−0.3 to 0 eV": 0.29, "0 to 0.3 eV": 0.23, "0 to 1.5 eV": 0.41}, "shares_at_the_fermi_level_percent": {"Nb 4d": 90, "C 2p": 5, "the rest": 6}, "states_at_the_fermi_level_per_eV_per_atom_of_its_element": {"Nb 4d": 0.27, "C 2p": 0.028}}, "structure": {"cell": {"a": 10.973, "b": 3.093, "c": 4.976}, "sites": [["Nb", "4c", 0.0461, 0.25, 0.246], ["Nb", "4c", 0.2033, 0.25, 0.7348], ["C", "4c", 0.3756, 0.25, 0.4902]], "relaxed_in": "r²SCAN", "starting_structure": "a calculated one from the Materials Project"}, "ground_state": {"method": "r²SCAN", "program": "our DFT code", "energy_above_hull_meV_per_atom": 0, "magnetic_order": "none"}, "notes_on_the_results": {"notes": ["Within 1.5 eV of the Fermi level the density of states, per eV and atom and averaged over about 0.1 eV, is highest (1.16) at −0.60 eV. It stays above half of that from −0.93 to −0.28 eV. Within 1.5 eV of the Fermi level it is lowest (0.19) at −0.05 eV."]}, "run_times": {"this_property": ["Our DFT code, r²SCAN single point with density of states (12 atoms, 308 k-points, 1,638-point k-mesh for the density of states): 14 s on 16 vCPUs (AMD EPYC)."]}}